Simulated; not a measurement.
{"formula": "HgMnCl4", "space_group": "R-3m", "property": "relaxed structure and formation energy", "method": {"name": "r²SCAN+U+rVV10 (U = 1.7 eV on Mn)", "program": "dft", "known_error": "On oxides and halides with a U in our tests, it missed measured formation enthalpies by 0.03 eV per atom and volumes by 2% on average. Its competing phases and elements may have used any of our builds. Put on one zero, their energies agreed within 0.13 meV per atom in nine of ten, but about one magnetic run in fifty ended in another state."}, "notes": ["A learned potential took the relaxation's first steps, and DFT finished it. No distortion of lower symmetry was looked for, except any that an order of spins or orbitals brings, so the crystal may be unstable against one.", "The values with spin–orbit coupling rest on a further run, with no atom moved and the spins started along c. All the others leave it out.", "The hull is built from a list of measured and predicted phases of these elements, in the same method. Most of those were relaxed by a learned potential and then loosely by DFT, which in a few left the potential's cell as it was.", "The energies of the metals with a U, and of O₂, F₂ and Cl₂, each have a shift that is fitted to measured formation enthalpies.", "A label such as Cl1 counts that element's sites, in the structure's order.", "Through its 6 Cl, Hg shares edges with 6 Hg. Through its 6 Cl, Mn shares edges with 6 Mn.", "The formation energy is relative to solid Hg, Mn's fitted energy and Cl₂'s fitted energy.", "Our list of phases has no other structure of this formula, so none was compared.", "In our tests on five chlorides and bromides, the gap in r²SCAN with a U was up to 1.5 eV too narrow.", "r²SCAN+U+rVV10 can choose the wrong magnetic order, or give one to a crystal that really has none."], "caution": "Some of these results are doubtful; see the notes after them.", "structure": {"cell": {"a": 3.787, "c": 35.011}, "sites": [["Hg", "3a", 0, 0, 0], ["Mn", "3b", 0, 0, 0.5], ["Cl", "6c", 0, 0, 0.2051], ["Cl", "6c", 0, 0, 0.377]], "relaxed_in": "r²SCAN+U+rVV10 (U = 1.7 eV on Mn)", "before_relaxation": {"source": "a calculated one, made by putting other elements into a structure from the Materials Project or the Crystallography Open Database and relaxing it with the learned potential PET-OMat", "space_group": "R-3m", "cell": {"a": 3.841, "c": 40.526}, "sites": [["Hg", "3a", 0, 0, 0], ["Mn", "3b", 0, 0, 0.5], ["Cl", "6c", 0, 0, 0.1994], ["Cl", "6c", 0, 0, 0.3715]]}}, "values": {"formation_energy_eV_per_atom": -1.181, "energy_above_hull_meV_per_atom": 22, "band_gap_eV": 2.61, "gap_is_direct": true, "least_direct_gap_eV": 2.61, "density_g_per_cm3": 4.55, "volume_Å3_per_atom": 24.16, "magnetic_order": "ferromagnetic", "kind_of_order_is_decided_in_this_method": false, "net_moment_μB_per_formula_unit": 5.0, "formation_energy_with_spin_orbit_eV_per_atom": -1.174, "band_gap_with_spin_orbit_eV": 2.6, "dimensions_of_bonding": 2, "is_polar": false, "nearest_neighbours_Å": {"Mn–Cl": 2.57, "Hg–Cl": 2.67}, "neighbours": {"Hg": "6 Cl at 2.67 Å [HgCl₆ octahedron]", "Mn": "6 Cl at 2.57 Å [MnCl₆ octahedron, angles 85 to 95°]", "Cl1": "3 Mn at 2.57 Å", "Cl2": "3 Hg at 2.67 Å"}, "shortest_distances_of_other_pairs_Å": {"Hg–Hg": 3.79, "Mn–Mn": 3.79}, "lowest_mixture_of_other_formulas": [{"formula": "HgCl2", "space_group": "Pnma", "share_of_atoms": 0.5, "formation_energy_eV_per_atom": -0.77, "structure_is_from": "the Materials Project"}, {"formula": "MnCl2", "space_group": "R-3m", "share_of_atoms": 0.5, "formation_energy_eV_per_atom": -1.635, "structure_is_from": "the Materials Project"}], "energy_above_that_mixture_meV_per_atom": 22}, "notes_on_the_results": {"notes": ["The strongest bonds, judged by their lengths, form layers, and the shortest contact between those is Cl–Cl at 3.68 Å.", "The magnetic order is undecided, since the lowest states are too close to rank with confidence.", "Occupations of the d shells' natural orbitals, out of 1 for each spin, with U = 1.7 eV on Mn: Mn, majority 1.00 × 5 and minority 0.09 × 2, 0.02 × 3.", "The band gap is direct, at Γ. Both edges of the gap belong to the majority spin."]}, "run_times": {"relaxation_and_ground_state": ["r²SCAN+U+rVV10 single point, 10 runs (spin-polarised): from 7 s (6 atoms, 100 k-points, light settings) to 17 s (12 atoms, 50 k-points, light settings) on 4 vCPUs (Intel Xeon), summing to 1.7 min.", "r²SCAN+U+rVV10 single point, 6 runs (spin-polarised, light settings): from 7 s (12 atoms, 64 k-points) to 22 s (24 atoms, 64 k-points) on 16 vCPUs (Intel Xeon), summing to 75 s.", "r²SCAN+U+rVV10 relaxation, 2 runs (6 atoms, spin-polarised): 11 s (64 k-points, 8 steps) and 12 s (100 k-points, 2 steps) on 4 vCPUs (Intel Xeon).", "r²SCAN+U+rVV10 relaxation, 2 runs (spin-polarised, 2 steps): 12 s (6 atoms, 338 k-points) and 12 s (12 atoms, 169 k-points) on 16 vCPUs (Intel Xeon).", "r²SCAN+U+rVV10 single point with band energies (6 atoms, 338 k-points, bands at 59 k-points, spin-polarised): 27 s on 16 vCPUs (Intel Xeon).", "r²SCAN+U+rVV10 single point with band energies, 2 runs (6 atoms, spin-polarised): 10 s (49 k-points, bands at 8 k-points) and 17 s (338 k-points, bands at 3 k-points) on 4 vCPUs (Intel Xeon).", "r²SCAN+U+rVV10+SOC single point with band energies (6 atoms, 49 k-points, bands at 8 k-points): 18 s on 4 vCPUs (Intel Xeon).", "Together these used 45 vCPU-minutes."]}}